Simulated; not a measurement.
{"formula": "Au2HfAl", "space_group": "Fm-3m", "property": "optical response and colour of a metal", "method": {"name": "r²SCAN", "program": "dft", "known_error": "In our tests on 21 metals, its reflectance near 633 nm missed the measured one by 4 percentage points in the median, but by 19 to 28 in copper, TiN and AuAl₂, and in an earlier test by 38 in VN."}, "notes": ["The spectrum is that of independent particles, without local fields or spin–orbit coupling. The free electrons' damping isn't calculated, but taken as 0.1 eV. The transitions between bands are smeared by 0.1 eV, and their lifetimes, which would smooth peaks and dips, are left out.", "A reflectance is a flat surface's at normal incidence, and the colour is that of its mirror reflection in daylight. They and ε are means over polarisations. The film is free-standing and has that mean ε, and the sunlight is AM1.5G. The sphere is far smaller than the wavelength, and a value for a range is a mean over photon energy.", "r²SCAN puts the filled d bands of Au too high, so any transitions from them begin too low, in a true metal by some tenths of an eV.", "The lowest plasmon is taken as the first energy at which ε₁ rises through zero with an ε₂ under 2, or under 5 if that zero is sharp. The strongest peak of energy loss can lie far higher. Over 8 eV ε₁ often grazes zero, so the plasmon can be many eV wide, and another zero could have counted. Its energy hasn't been tested against measurement."], "structure": {"cell": {"a": 6.573}, "sites": [["Au", "8c", 0.25, 0.25, 0.25], ["Hf", "4a", 0, 0, 0], ["Al", "4b", 0.5, 0.5, 0.5]], "relaxed_in": "r²SCAN", "starting_structure": "a calculated one from the Materials Project"}, "values": {"unscreened_plasma_energy_of_free_electrons_eV": 5.88, "lowest_plasmon_eV": 13.23, "interband_onset_eV": null, "reflectance_percent": {"450 nm": 46, "550 nm": 59, "633 nm": 61, "650 nm": 61}, "permittivity_at_633_nm": {"ε1": -5.3, "ε2": 24}, "interband_ε2": {"0.5 eV": 13, "0.75 eV": 13, "1 eV": 18, "1.25 eV": 23, "1.5 eV": 27, "2 eV": 22, "3 eV": 12, "5 eV": 8.9}, "plasmonic_quality_−ε1/ε2_at_633_nm": 0.22, "colour_CIELAB": {"L*": 81, "a*": -1, "b*": 11, "C*": 11}, "sunlight_absorbed_by_an_opaque_piece_percent": 41, "daylight_through_a_10_nm_film_percent": 24, "absorption_of_a_small_sphere_in_water_um2_per_um3": {"400 to 700 nm": 17, "700 to 1350 nm": 5.5}, "mean_interband_ε2_from_800_to_2500_nm": 19}, "ground_state": {"method": "r²SCAN", "program": "dft", "energy_above_hull_meV_per_atom": 49, "magnetic_order": "none"}, "notes_on_the_results": {"notes": ["The mean ε₁ first rises through zero at 1.15 eV, but with an ε₂ of 23 that is too damped to count as a plasmon. The lowest zero that is sharp, or has little loss, is the plasmon at 13.23 eV.", "Up to 8 eV, the mean ε₂ of the transitions between bands has a local peak of 27 at 1.5 eV. It is already over 1 at 0.3 eV, the lowest energy that is looked at, so no onset is given. A clear window, in which it stays under 1 just above the plasmon, is looked for only where the plasmon lies under 5 eV.", "The absorption of a small sphere of it in water has no strong, clear peak between 0.5 and 5 eV, but rises to 56 μm² per μm³ by 5 eV. The sphere's plasmon needs ε₁ near −3.5 and a small ε₂."]}, "run_times": {"this_property": ["r²SCAN single point with independent-particle optics (4 atoms, 1,024 k-points, 27 empty bands): 58 s on 4 vCPUs (AMD EPYC)."]}}